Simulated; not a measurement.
{"formula": "GdFeO3", "space_group": "Pnma", "property": "how the gap and the moments change with volume and pressure", "method": {"name": "a calculation under pressure, starting from the crystal as relaxed in r²SCAN+D3", "program": "our DFT code", "run_in": "r²SCAN+D3", "as_run": ["Our DFT code calculated the response to pressure, in r²SCAN+D3."], "in_general": "The crystal is held at 2% less and more volume, or 1% if its gap is narrow, with its shape and atoms relaxed, in the ground state's own method and magnetic order. The gap is that method's own, and not a hybrid's. No slope counts where the two sides differ widely, as when another band edge or spin state takes over. Our DFT code or VASP gives each cell's forces, stress, moments and levels. Our DFT code relaxes the atoms, and our own scripts do so for VASP, whose stress they correct for its cutoff. They also choose the cells and take differences."}, "notes": ["Our DFT code calculated the response to pressure, in r²SCAN+D3.", "These calculations were built for searches that have targets. A number that is said to meet or count for no target, or not to be judged, is one that we don't rely on."], "caution": "Some of these results are doubtful; see the notes after them.", "structure": {"cell": {"a": 5.602, "b": 7.634, "c": 5.317}, "sites": [["Gd", "4c", 0.0651, 0.25, 0.4831], ["Fe", "4a", 0, 0, 0], ["O", "4c", 0.467, 0.25, 0.6024], ["O", "8d", 0.1985, 0.5531, 0.6964]], "relaxed_in": "r²SCAN+D3", "starting_structure": "a measured one from the Crystallography Open Database"}, "values": {"gap's_slope_with_the_logarithm_of_the_volume_in_eV": null, "gap's_slope_with_pressure_in_meV_per_GPa": null, "least_direct_gap's_slope_with_the_logarithm_of_the_volume_in_eV": null, "growth_of_the_moments_for_1%_more_volume_in_%": 0.08, "bulk_modulus_under_hydrostatic_pressure_in_GPa": 194}, "notes_on_the_results": {"notes": ["Under pressure: with 2% less and more volume (steps of 0.02 in ln V), and the shape and atoms relaxed, in the same magnetic order, the pressure changes by +4.05 and −3.72 GPa, which is a bulk modulus of 194 GPa. Each 1% of volume changes a by 0.31%, b by 0.36% and c by 0.33%.", "The r²SCAN+D3 gap changes by −41 meV when squeezed and by +31 meV when stretched. Those make no single slope. The squeezed side alone gives a dE/d ln V of 2.06 eV and the stretched side 1.56, and neither counts for a target.", "The least direct gap changes by −41 meV when squeezed and by +31 meV when stretched. Those make no single slope. The squeezed side alone gives a dE/d ln V of 2.06 eV and the stretched side 1.56, and neither counts for a target.", "The integral of the spin density's size, which is 2.26 μB per atom, changes by −0.17% when squeezed and by +0.16% when stretched, so d ln m/d ln V is 0.08."]}, "run_times": {"this_calculation": ["Our DFT code, r²SCAN+D3 relaxation in a fixed cell, 6 runs (20 atoms, 180 k-points, spin-polarised): from 98 s (2 steps) to 4.3 min (7 steps) on 16 vCPUs (AMD EPYC), summing to 19 min.", "Our DFT code, r²SCAN+D3 single point with band energies, 3 runs (20 atoms, 180 k-points, spin-polarised): from 73 s to 99 s (both of those: bands at 76 k-points) on 16 vCPUs (AMD EPYC), summing to 4.1 min.", "Together these used 6.2 vCPU-hours."]}}